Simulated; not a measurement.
{"formula": "In2Te2S", "space_group": "Imm2", "property": "lattice thermal conductivity", "of": {"temperature_K": 300}, "method": {"name": "the phonons' Boltzmann equation with three-phonon, four-phonon and isotope scattering, and wave-like tunnelling between branches, on forces from r²SCAN+rVV10", "program": "The DFT code, phono3py 4.13 and FourPhonon 1.3, with our own scripts for the force constants", "known_error": "In our test of r²SCAN near 300 K on 44 crystals that are bonded in three dimensions, it lay typically 13% above single crystals' measured values and 50% above polycrystals', and one in ten was off by a factor of 2."}, "notes": ["The crystal is taken as perfectly ordered, and any mixing of its elements on one kind of site, as in a solid solution, would usually lower the conductivity, and greatly if their masses differ widely.", "The conductivity is a mean over directions, for the perfect lattice as it is at 0 K, whether or not that survives to this temperature.", "The force constants were fitted to the forces in 218 randomly displaced supercells, with Born charges found by perturbation theory with r²SCAN.", "The strongest bonds set the cubic forces' share, which says little of a loosely held atom.", "The carriers' medians are weighted by the heat that each mode carries, and that of the free path needn't be the product of the other two. These medians follow whichever modes still carry the heat, so more scattering can raise them.", "The carriers' speed along a direction is only its part that way, and the figures that name no direction are of the mean.", "Branches are counted from the lowest at each wavevector.", "The phonons' mesh has 3,094 wavevectors, and a listed mode's share of the heat is that of all its equivalent wavevectors together. The modes nearest Γ also stand for the longer waves that the mesh misses, so their shares, and those of the lowest frequencies, depend on the mesh. The four-phonon rates are sampled at random, so the lifetime and share of a mode that is scattered mostly that way can be far off.", "Tunnelling between branches is in the conductivity, and is left out of the shares of the heat and of the medians.", "The grains' walls are taken to scatter every phonon. The values by axis within one grain have the bulk crystal's tunnelling.", "Wavevectors q are in the reciprocal axes of the conventional cell. After ≡ comes the shortest equivalent one.", "The values leave out spin–orbit coupling.", "The remaining notes are on the crystal's structure and ground state.", "The gap in r²SCAN+rVV10 is typically 20 to 30% too narrow, by our tests.", "With spin–orbit coupling a gap in r²SCAN+rVV10 is usually too narrow, so it needn't be nearer the real one than the gap without."], "values": {"conductivity_W_per_m_K": 2.9, "conductivity_by_axis_W_per_m_K": {"a": 4.5, "b": 2.6, "c": 1.7}, "isotopically_pure_conductivity_W_per_m_K": 3.0, "conductivity_in_100_nm_grains_W_per_m_K": 2.0, "conductivity_by_axis_within_one_100_nm_grain_W_per_m_K": {"a": 3.0, "b": 1.8, "c": 1.1}, "frequency_below_which_heat_is_carried_in_100_nm_grains_cm-1": {"50%": 37, "90%": 74}, "percent_of_heat_by_the_lowest_three_branches_in_100_nm_grains": 74, "lattice_thermal_diffusivity_mm2_per_s": 2.4, "isochoric_heat_capacity_MJ_per_m3_K": 1.21, "heat_carriers": {"median_free_path_nm": 31, "median_speed_km_per_s": 1.4, "median_lifetime_ps": 20, "percent_of_heat_capacity_that_carries_half_the_heat": 2.5}, "heat_carriers_along_the_best_direction": {"median_speed_km_per_s": 1.3, "median_lifetime_ps": 19, "percent_of_heat_capacity_that_carries_half_the_heat": 1.7}, "heat_carriers_along_the_worst_direction": {"median_speed_km_per_s": 0.93, "median_lifetime_ps": 23, "percent_of_heat_capacity_that_carries_half_the_heat": 0.95}, "frequency_below_which_heat_is_carried_cm-1": {"50%": 32, "90%": 61}, "percent_of_heat_by_frequency_cm-1": {"0 to 10": 8, "10 to 20": 18, "20 to 30": 20, "30 to 40": 21, "40 to 50": 14, "50 to 60": 8, "60 to 70": 3, "70 to 80": 1, "80 to 90": 1, "over 90": 5}, "percent_of_heat_by_branch": {"1": 26, "2": 30, "3": 25, "4": 7, "5": 5, "6": 1, "7 to 15": 6}, "modes_that_carry_the_most_heat": [{"branch": 3, "at": "q = (1/17, 0, 0)", "equivalent_wavevectors": 2, "frequency_cm-1": 15, "speed_km_per_s": 3.1, "lifetime_ps": 210, "percent_of_heat": 2.5}, {"branch": 3, "at": "q = (1/17, 1/7, 1/13)", "equivalent_wavevectors": 8, "frequency_cm-1": 20, "speed_km_per_s": 2.7, "lifetime_ps": 54, "percent_of_heat": 1.3}, {"branch": 3, "at": "q = (1/17, 1/7, 0)", "equivalent_wavevectors": 4, "frequency_cm-1": 16, "speed_km_per_s": 2.7, "lifetime_ps": 90, "percent_of_heat": 1.2}, {"branch": 3, "at": "q = (0, 0, 1/13)", "equivalent_wavevectors": 2, "frequency_cm-1": 9, "speed_km_per_s": 2.1, "lifetime_ps": 220, "percent_of_heat": 1.2}, {"branch": 3, "at": "q = (0, 1/7, 1/13)", "equivalent_wavevectors": 4, "frequency_cm-1": 18, "speed_km_per_s": 3.4, "lifetime_ps": 49, "percent_of_heat": 1.0}, {"branch": 1, "at": "q = (1/17, 1/7, 1/13)", "equivalent_wavevectors": 8, "frequency_cm-1": 9, "speed_km_per_s": 1.3, "lifetime_ps": 160, "percent_of_heat": 0.9}, {"branch": 3, "at": "q = (1/17, 0, 1/13)", "equivalent_wavevectors": 4, "frequency_cm-1": 19, "speed_km_per_s": 3.1, "lifetime_ps": 50, "percent_of_heat": 0.9}, {"branch": 2, "at": "q = (1/17, 1/7, 1/13)", "equivalent_wavevectors": 8, "frequency_cm-1": 16, "speed_km_per_s": 2.5, "lifetime_ps": 42, "percent_of_heat": 0.9}], "heat_capacity_weighted_anharmonic_linewidth_percent_of_frequency": 1.9, "that_linewidth_without_four_phonon_scattering_percent": 0.7, "cubic_forces_at_classical_thermal_displacements_percent_of_harmonic": 20, "four_phonon_percent_of_heat_carrying_phonons_scattering": 22, "tunnelling_percent_of_conductivity": 1}, "structure": {"cell": {"a": 4.362, "b": 12.73, "c": 5.889}, "sites": [["In", "4d", 0, 0.1507, 0], ["Te", "4d", 0, 0.3532, 0.1906], ["S", "2a", 0, 0, 0.2505]], "relaxed_in": "r²SCAN+rVV10", "starting_structure": "a calculated one, made by putting other elements into a structure from the Materials Project or the Crystallography Open Database and relaxing it with the learned potential PET-OMat"}, "ground_state": {"method": "r²SCAN+rVV10", "program": "dft", "energy_above_hull_meV_per_atom": 45, "magnetic_order": "none"}, "notes_on_the_results": {"notes": ["The conductivity would be 41% higher without four-phonon scattering, and 4% lower in the relaxation-time approximation.", "Our own correction for the longest sound waves, which phono3py's mesh samples poorly, gives 7% of the conductivity.", "By the fitted force constants, the lowest optical mode at Γ is 47 cm⁻¹, moving the atoms mostly along a, with 60% of its kinetic energy on In and 40% on Te; and the lowest mode of the waves that double the cell, at the zone-boundary point q = (0, 0, 1) ≡ (0, 1, 0), is 20 cm⁻¹, moving the atoms mostly along a, with 50% of its kinetic energy on Te and 50% on In. Under 40 cm⁻¹ the fit can be off by tens of cm⁻¹, and can hide a weak instability.", "A separate calculation of its harmonic spectrum, by frozen waves, found no imaginary mode at its own wavevectors."]}, "run_times": {"this_property": ["Drawing of randomly displaced supercells: 1 s on 4 vCPUs (AMD EPYC).", "r²SCAN+rVV10 single point, 130 runs: from 6 s (20 atoms, 16 k-points) to 18 s (25 atoms, 12 k-points) on 16 vCPUs, summing to 25 min.", "r²SCAN+rVV10 single point, 92 runs: from 18 s (20 atoms, 9 k-points) to 28 s (20 atoms, 12 k-points) on 4 vCPUs (AMD EPYC), summing to 36 min.", "r²SCAN DFPT permittivity and Born charges with their ground state (5 atoms, 144 k-points, 576-point k-mesh for the density and further k-points of its own for the field's response): 40 s on 16 vCPUs (AMD EPYC).", "phono3py and FourPhonon, phonon Boltzmann transport with three-phonon scattering and randomly sampled four-phonon processes, after a fit of force constants to given forces (5 atoms, 3,094 three-phonon q-points): 8.3 min on 16 vCPUs (AMD EPYC).", "Together these used 11 vCPU-hours."]}}